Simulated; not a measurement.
{"formula": "MgHf2Rh4Sn", "space_group": "R-3m", "property": "Mössbauer parameters", "of": {"nucleus": "119Sn"}, "method": {"name": "r²SCAN", "program": "dft", "known_error": "In our tests its isomer shifts missed 27 measured ones by 0.12 mm/s on average, and its splittings were typically a quarter off, and too large for tin(II)."}, "notes": ["The parameters are for atoms at rest. Velocities are for the γ ray of 23.87 keV. The splitting has the sign of eQVzz, for the excited level's tabulated quadrupole moment Q of −132 mb (Stone, IAEA, INDC(NDS)-0833, 2021).", "The hyperfine field rests on the calculated magnetic order, leaves out its orbital and dipolar parts, and isn't given as a value. At Sb in Pd₂MnSb it was 15% too large (Phys. Rev. C 13, OSTI 7362589).", "The isomer shift is against CaSnO₃ or SnO₂, from the density at the nucleus by a straight line that is fitted to the measured shifts of 27 sites. How well it ranks similar crystals hasn't been tested.", "Spin–orbit coupling is left out, which can move the gradients at and beside Hf and Sn. In our tests it moved some heavy elements' by next to nothing, and Bi's in Bi₂Se₃ by over half.", "The gradients are those of the magnetic state, whose order, uneven filling of the orbitals or slight distortion can give a site a gradient or an asymmetry that the structure's symmetry forbids."], "caution": "The crystal's structure or ground state is in some doubt; see the notes after the results.", "values": {"sites": {"Sn": {"isomer_shift_mm_per_s": 1.28, "quadrupole_splitting_mm_per_s": -0.01, "Vzz_1e21_V_per_m2": 0.138, "asymmetry": 0, "Vzz_axis": "along c (towards a neighbouring Rh)", "contact_hyperfine_field_T": null}}}, "structure": {"cell": {"a": 4.519, "c": 22.198}, "sites": [["Mg", "3a", 0, 0, 0], ["Hf", "6c", 0, 0, 0.2517], ["Rh", "6c", 0, 0, 0.1238], ["Rh", "6c", 0, 0, 0.3741], ["Sn", "3b", 0, 0, 0.5]], "relaxed_in": "r²SCAN", "starting_structure": "a calculated one from the Alexandria database"}, "ground_state": {"method": "r²SCAN", "program": "dft", "energy_above_hull_meV_per_atom": 22, "magnetic_order": "ferromagnetic", "kind_of_order_is_decided_in_this_method": false}, "notes_on_the_results": {"notes": ["At Sn the calculation gives a contact hyperfine field of +7.3 T, counted as positive along the crystal's net spin moment.", "By Löwdin's projections, Sn's valence shell holds 1.27 s and 3.02 p electrons, of which the p orbital along the axis of Vzz holds 1.01 electrons, and the two across it 1.00 each on average. These counts move charge from anions to cations, so they compare only between sites with like neighbours, and to about 0.03 electron. In our tests an imbalance of under 0.2 electron followed the gradient poorly. In a few test crystals an s electron was worth about +3.6 mm/s of shift, and a p electron −0.4.", "The remaining notes are on the crystal's structure and ground state.", "The magnetic order is undecided, since the lowest states are too close to rank with confidence. DFT often gives a metal weak moments that the real one lacks, so this one's may not be real.", "The moments vanish in a run with spin–orbit coupling, so the magnetic order that is given may exist only without it."]}, "run_times": {"this_property": ["r²SCAN single point with electric field gradients, 2 runs (8 atoms, spin-polarised): 40 s (1,372 k-points) and 72 s (2,916 k-points) on 16 vCPUs (AMD EPYC).", "r²SCAN single point (8 atoms, 864 k-points, spin-polarised): 35 s on 16 vCPUs (AMD EPYC).", "Together these used 39 vCPU-minutes."]}}